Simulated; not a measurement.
{"film": "amorphous SiOₓ with x = 1.5", "guest": "K", "charge": "+1", "method": "Plane-wave PAW DFT in our DFT code, at Γ, in fixed periodic cells with one added atom of the guest. Many starts were proposed by a learned potential, and r²SCAN found every structure here, with a cutoff of 330 eV, coarse grids and a held total spin. Energies are single points at those structures, with a free spin and the program's search for lower electronic states, in r²SCAN, r²SCAN+rVV10 and PBEsol at 570 eV, and in HSE06 and DD-PBE0 at 510 eV. (The cutoffs are smooth, and the program's warnings quote their upper ends, 10% higher.) Another method may prefer another site, spin or path than r²SCAN's. DD-PBE0 is PBE0 with 1/ε∞ of exact exchange, here 0.39. A full shell with a wide gap was tested for a magnetic state only in r²SCAN. There is no spin–orbit coupling, and no thermal or zero-point term. A cell's highest filled and lowest empty Kohn–Sham levels are given where they lie at the guest, shifted for its images, which can put them outside the gap.", "cells": "The film is modelled by 5 periodic cells, with no surface, which were chosen from 12 for a low energy and a wide gap. Each was built from chosen groups, with no dangling bond, by Wooten, Winer and Weaire's bond switching on our own rough springs, at a chosen 2.2 g/cm³, so its chemistry is assumed, and a deposited film has more defects. The learned potential PET-MAD-S 1.6 then relaxed each, with or without a brief anneal, and kept whichever of 60 or more local disturbances lowered it, and r²SCAN+rVV10 relaxed it to zero stress. This record uses 2 of them.", "check_against_measurements": "This film and charge haven't been checked. In the method's main check, which it missed, singly charged ions' barriers in SiO₂ and As₂Se₃ were about a quarter too low. Six looser comparisons were from 56% too low to 31% too high, and four disputed or doubtful measurements were missed by factors of 2 to 9.", "known_errors": "Cells' barriers scatter by a median 21% of their mean. A missed chain leaves a barrier too high, and a missed site too low. Searched twice as hard from another seed, 11 barriers under 2.8 eV moved by a mean of 7% (37% at worst). Higher ones are usually too high: 11 moved by a mean of 12% (39% at worst), mostly downwards. The RPA, at r²SCAN's structures, differed from 113 full shells' barriers by a mean of 4%, and VASP's r²SCAN from 14 barriers by 1%. In cells four times as large, 9 barriers at charge +1 moved by a mean of 1.4%, and 3 other saddles weren't found again. Real films have rarer and deeper traps, and other defects, than a few small cells do.", "film_alone": {"atoms_in_a_cell": {"Si": 44, "O": 66}, "density_g_per_cm3": 2.22, "r²SCAN_permittivity_at_Γ_as_a_median_of_three_cells": {"static": 4.45, "optical": 2.58}, "gap_at_Γ_eV": {"r²SCAN": 3.25, "r²SCAN+rVV10": 3.2, "PBEsol": 2.83, "HSE06": 4.02, "DD-PBE0": 5.84}}, "definitions": "A cell's barrier is the highest top on the lowest chain of hops found that takes the guest from its lowest site to a site at least 10 Å away, and counts from the lowest site. The search, in r²SCAN, pulled the guest from the low sites in many directions, ran elastic bands between some of them, converged the saddles that mattered, and relaxed to both sides of each. The other methods were run only at the first site and r²SCAN's one or two highest tops, so they can miss their own highest. It's that atom's own barrier, with no field and no other defect. The charge is the whole cell's, and the barrier has no correction for its images. The film's strain energy is that of its atoms as they stand, with the guest taken away, over the untouched film. Its lasting change compares the last site with the first, each emptied and relaxed. Two of the film's atoms count as bonded up to 0.33 Å over their covalent radii's sum, unless both are Si, Ge, B or P and they share two or more N, O or C neighbours. A bond is listed as broken or made only if their distance also changes by over 0.5 Å, and a metal's contacts with metals, Si or Ge aren't listed.", "this_charge's_mean_energy_over_the_stablest_at_mid-gap_eV": {"r²SCAN": 0.0, "HSE06": 0.0}, "mean_barrier_eV": {"r²SCAN": 1.36, "r²SCAN+rVV10": 1.34, "PBEsol": 1.23, "HSE06": 1.38, "DD-PBE0": 1.33}, "methods_spread_percent_of_r²SCAN's": 11, "methods_agree_on_the_cells'_order": true, "rates": {"about": "log₁₀ of the rate a second of such a move, from each method's mean barrier, with an assumed prefactor of 10¹³ a second, no field, and the film and the charge unchanged. An error of 0.2 eV is 1.5 powers of ten at 400 °C.", "100 °C": {"r²SCAN": -5.4, "r²SCAN+rVV10": -5.1, "PBEsol": -3.6, "HSE06": -5.6, "DD-PBE0": -5.0, "r²SCAN's_slowest_and_fastest_cells": [-6.5, -4.2]}, "400 °C": {"r²SCAN": 2.8, "r²SCAN+rVV10": 3.0, "PBEsol": 3.8, "HSE06": 2.7, "DD-PBE0": 3.0, "r²SCAN's_slowest_and_fastest_cells": [2.2, 3.5]}}, "by_cell": {"cell 1": {"search": "202 pulls and 5 bands met 17 sites and 9 converged saddles, in 5,890 force calls, of which the last 3,651 gained little or nothing.", "barrier_eV": {"r²SCAN": 1.44, "r²SCAN+rVV10": 1.45, "PBEsol": 1.32, "HSE06": 1.42, "DD-PBE0": 1.34, "RPA on r²SCAN's orbitals, at Γ only, with a screening cutoff of 400 eV": 1.41}, "r²SCAN": {"lowest_site": {"film's_bonds_changed": "none", "neighbours_Å": "O 2.81, O 2.83, O 2.85, O 3.04, O 3.17, O 3.19, O 3.22, O 3.24", "cell's_moment_μB": 0, "film's_strain_energy_eV": 0.27, "atoms_within_3.6_Å_of_the_guest_xyz": "O 1.34 1.51 -1.96; O -1.11 -1.41 -2.19; O -0.64 2.69 -0.70; O -0.17 -2.85 1.04; O -1.47 -1.17 2.55; O 1.06 -1.24 2.74; O 2.87 -0.44 -1.39; O 1.77 -2.64 -0.64; O -2.80 0.53 -1.72; Si -0.23 -2.21 2.54; Si 0.43 2.88 -1.95; O 3.10 -1.21 1.15; Si -2.72 -1.06 -2.04; Si 3.11 -1.71 -0.42"}, "highest_top": {"distance_from_the_lowest_site_Å": 9.1, "film's_bonds_changed_since_then": "none", "neighbours_Å": "O 2.42, O 2.42, O 2.50, O 2.67, O 3.15, O 3.21, Si 3.29", "cell's_moment_μB": 0, "film's_strain_energy_eV": 0.87, "atoms_within_3.6_Å_of_the_guest_xyz": "O -0.64 -2.19 -0.80; O 1.71 0.10 1.72; O -1.03 2.20 -0.61; O -0.08 1.98 1.79; Si -1.05 -1.62 -2.28; Si 1.02 1.20 2.70; O -0.32 -2.62 1.71; Si -0.55 3.07 0.69; O 2.77 -1.64 0.04; Si 0.22 0.05 -3.29; O 0.04 1.60 -2.92; Si 2.88 -1.00 1.54; Si -0.66 -3.38 0.31; Si -0.96 2.64 -2.18; O -2.61 -1.11 -2.21"}, "hops": [{"top_eV": 0.96, "neighbours_at_the_top_Å": "O 2.47, O 2.61, O 2.65, O 2.71, O 2.71, O 2.83, O 2.97", "next_site_eV": 0.07, "neighbours_there_Å": "O 2.77, O 2.85, O 2.88, O 2.99, O 3.10, O 3.13, O 3.17, O 3.20", "guest_moves_Å": 5.1, "film's_largest_move_Å": 0.2, "lesser_sites_passed": 1}, {"top_eV": 1.44, "neighbours_at_the_top_Å": "O 2.42, O 2.42, O 2.50, O 2.67, O 3.15, O 3.21, Si 3.29", "next_site_eV": 0.0, "neighbours_there_Å": "O 2.81, O 2.83, O 2.85, O 3.04, O 3.17, O 3.19, O 3.22, O 3.24", "guest_moves_Å": 7.0, "film's_largest_move_Å": 0.2, "lesser_sites_passed": 1}], "film's_bonds_changed_at_the_end": "none", "lasting_change_in_the_film_eV": 0.0}}, "cell 2": {"search": "157 pulls and 8 bands met 20 sites and 7 converged saddles, in 4,330 force calls, of which the last 3,646 gained little or nothing.", "barrier_eV": {"r²SCAN": 1.27, "r²SCAN+rVV10": 1.24, "PBEsol": 1.13, "HSE06": 1.35, "DD-PBE0": 1.32}, "r²SCAN": {"lowest_site": {"film's_bonds_changed": "none", "neighbours_Å": "O 2.75, O 2.82, O 2.99, O 3.01, O 3.03", "cell's_moment_μB": 0, "film's_strain_energy_eV": 0.25, "atoms_within_3.6_Å_of_the_guest_xyz": "O 1.33 -2.37 0.46; O -0.17 2.44 -1.41; O -2.92 0.54 0.29; O -0.11 -2.49 -1.69; O 2.24 1.98 -0.55; O -1.99 1.05 2.74; O 0.53 -0.73 -3.44; Si 0.75 -3.43 -0.66"}, "highest_top": {"distance_from_the_lowest_site_Å": 6.5, "film's_bonds_changed_since_then": "none", "neighbours_Å": "O 2.47, O 2.56, O 2.57, O 2.62, O 2.64, O 2.71", "cell's_moment_μB": 0, "film's_strain_energy_eV": 0.5, "atoms_within_3.6_Å_of_the_guest_xyz": "O -0.85 -0.34 -2.30; O 0.39 -2.09 1.44; O 0.53 2.36 0.85; O 1.02 0.26 2.40; O -0.55 2.11 -1.49; O -1.20 -2.33 -0.67; Si 0.08 -3.02 0.12; Si 1.57 1.72 1.93; Si -0.61 1.19 -2.81; Si 0.57 -1.26 2.84; O 1.35 -2.75 -0.87; Si -0.37 3.18 -0.26; Si -1.42 -1.88 -2.23; O 2.96 1.46 1.16"}, "hops": [{"top_eV": 1.21, "neighbours_at_the_top_Å": "O 2.47, O 2.59, O 2.65, O 2.67, O 2.67, O 2.89, Si 3.46", "next_site_eV": 0.21, "neighbours_there_Å": "O 2.85, O 2.89, O 3.00, O 3.02, O 3.02, O 3.07, O 3.16, O 3.16", "guest_moves_Å": 6.2, "film's_largest_move_Å": 0.3, "lesser_sites_passed": 1}, {"top_eV": 1.27, "neighbours_at_the_top_Å": "O 2.47, O 2.56, O 2.57, O 2.62, O 2.64, O 2.71", "next_site_eV": 0.06, "neighbours_there_Å": "O 2.74, O 2.78, O 2.83, O 2.98", "guest_moves_Å": 4.8, "film's_largest_move_Å": 0.2}, {"top_eV": 0.47, "neighbours_at_the_top_Å": "O 2.53, O 2.69, O 2.79, O 2.81, O 3.00, O 3.28", "next_site_eV": 0.06, "neighbours_there_Å": "O 2.85, O 2.87, O 2.91, O 2.97, O 3.03", "guest_moves_Å": 5.6, "film's_largest_move_Å": 0.2, "lesser_sites_passed": 1}], "film's_bonds_changed_at_the_end": "none", "lasting_change_in_the_film_eV": 0.0}}}, "doubts": ["Some of these results are doubtful; see the notes after them."], "notes_on_the_results": {"doubts": ["In cell 1 a clearly lower chain goes 9.5 Å, so the barrier depends much on the distance that is asked."]}, "run_times": ["further relaxations at one charge, in r²SCAN at the searches' cutoff, in our DFT code, 2 runs (111 atoms): 938 to 1,024 s each on 8 vCPUs (AMD EPYC, Intel Xeon).", "a stretch of the search for hops, in r²SCAN at the searches' cutoff, in our DFT code, 3 runs (111 atoms): 3,861 to 7,691 s each on 16 vCPUs (AMD EPYC, Intel Xeon, Intel Xeon 6975P-C).", "single points in r²SCAN, with the search for lower states, in our DFT code, 4 runs (110 to 111 atoms): 148 to 332 s each on 8 vCPUs (AMD EPYC, Intel Xeon).", "single points in r²SCAN, then r²SCAN+rVV10, then PBEsol, with the search for lower states, in our DFT code, 5 runs (111 atoms): 89 to 138 s each on 8 vCPUs (AMD EPYC, Intel Xeon).", "single points in HSE06, then DD-PBE0, with the search for lower states, in our DFT code, 2 runs (111 atoms): 223 to 334 s each on 16 vCPUs (AMD EPYC, Intel Xeon).", "relaxations of the film with the guest taken out, in r²SCAN at the searches' cutoff, in our DFT code, 2 runs (110 atoms): 113 to 134 s each on 4 vCPUs (AMD EPYC, Intel Xeon).", "single point with r²SCAN, then the RPA, in our DFT code, 2 runs (111 atoms): 50 to 51 s each on one H100.", "single points in HSE06, then DD-PBE0, with the search for lower states, in our DFT code, 3 runs (111 atoms): 18 to 34 s each on one H100."]}